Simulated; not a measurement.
{"formula": "AcFeTcO6", "space_group": "P312", "property": "refractive index and optical absorption", "method": {"name": "r²SCAN+U by independent particles, moved to HSE06's gap, without excitons, local fields, phonons or spin–orbit coupling", "program": "dft", "known_error": "We have no test on magnets, and in our tests on 54 other crystals with direct gaps over 1.2 eV, it missed the refractive index measured below the gap by 3% on average."}, "notes": ["Spin–orbit coupling, which is left out, may change the gap and this spectrum.", "The onsets share the error of HSE06's gap. In our tests on 44 magnetic insulators of 3d metals, HSE06 missed the measured gap, mostly an edge of absorption, by 0.7 eV on average, and was usually too wide.", "The remaining notes are on the crystal's structure and ground state.", "r²SCAN+U can choose the wrong magnetic order, or give one to a crystal that really has none."], "caution": "Some of these results are doubtful; see the notes after them.", "values": {"refractive_index_at_long_wavelengths": 2.49, "electronic_permittivity": 6.18, "refractive_index_at_589_nm": 2.31, "refractive_index_at_589_nm_by_polarisation": {"across c": 2.17, "along c": 2.56}, "birefringence_at_long_wavelengths": 0.264, "birefringence_at_589_nm": 0.394, "abbe_number": null, "onset_of_direct_absorption_at_1_per_μm_eV": 1.4, "onset_above_band_gap_eV": 0.0, "onset_of_direct_absorption_at_10_per_μm_eV": 1.42, "direct_absorption_at_589_nm_per_μm": 1.3, "efficiency_of_an_ideal_solar_cell_0.5_μm_thick_by_direct_absorption_percent": 31.8}, "structure": {"cell": {"a": 5.225, "c": 5.272}, "sites": [["Fe", "1a", 0, 0, 0], ["Ac", "1d", "1/3", "2/3", 0.5], ["Tc", "1e", "2/3", "1/3", 0], ["O", "6l", 0.3464, 0.0578, 0.7936]], "relaxed_in": "r²SCAN+U (U = 2.5 eV on Fe)", "starting_structure": "a calculated one from the Alexandria database"}, "ground_state": {"method": "r²SCAN+U", "program": "dft", "energy_above_hull_meV_per_atom": 62, "magnetic_order": "antiferromagnetic"}, "notes_on_the_results": {"notes": ["Every transition is moved up by 1.22 eV, which makes the least direct gap 1.40 eV, as in HSE06. That is also its band gap.", "The transition across r²SCAN+U's least direct gap is weak: its Kane energy 2|p|²/m is 0.03 eV, as a mean over polarisations (0.04 across c and 0.00 along c). No transition at that point up to 3.0 eV higher has a mean Kane energy of 1 eV. But absorption is strong just above that gap, so the transition across the least direct gap doesn't describe the edge.", "Some polarisation reaches 1 per μm at 1.40 eV, and at 1.77 eV all of them do, a spread of 0.36 eV. By axis, it is first reached at 1.40 eV across c and 1.77 eV along c.", "Up to 8 eV, the mean ε₂, smoothed by 0.1 eV, has peaks of 3.7 at 1.5 eV, 7.2 at 4.3 eV and 4.0 at 6.3 eV.", "Light of 589 nm lies above the direct gap, so the index there is the real part of a complex one, which we haven't tested and which can change fast with the wavelength. The mean index rises by 0.5940 from 656 to 486 nm, for an Abbe number of 2.2, which doesn't count, since the crystal absorbs at or near those wavelengths.", "Sunlight (AM1.5G) offers 32.8 mA/cm² above the band gap of 1.40 eV, of which a film 500 nm thick on a mirror, with no reflection at its front, absorbs 31.3. With only the radiative loss of a perfect absorber with that gap, a film's efficiency would be 31.8%. That is as uncertain as the absorption near the edge.", "The shift exceeds the gap that it corrects, so the strength of the absorption near the edge is uncertain. Where that absorption is strong, the index is uncertain too, even at long wavelengths. In a magnet one shift for all transitions is crude, and those within an ion's own shell, which colour many such crystals, are missing.", "HSE06 can hold up moments and open a false gap in a compound of a 4d or 5d metal that is really a metal, as many ruthenates and molybdates are.", "The remaining notes are on the crystal's structure and ground state.", "The crystal has moments on Tc, which has no U, and in our tests on such compounds so narrow a gap in r²SCAN+U was typically a seventh of HSE06's."]}, "run_times": {"this_property": ["HSE06 single point with band energies (18 atoms, 32 k-points, bands at 1 k-point, spin-polarised): 34 s on 32 vCPUs (Intel Xeon).", "r²SCAN+U single point with independent-particle optics, 2 runs (18 atoms, 500 k-points, spin-polarised): 33 s (1 k-point for the optics, 66 empty bands) and 29 min (98 empty bands, k·p interpolation between the k-points) on 16 vCPUs.", "Together these used 8.2 vCPU-hours."]}}